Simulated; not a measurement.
{"formula": "NiRuRhPt", "space_group": "I-4m2", "property": "relaxed structure and formation energy", "method": {"name": "r²SCAN", "program": "dft", "known_error": "On magnetic metals in our tests, it missed measured formation enthalpies by 0.08 eV per atom and volumes by 2% on average. Its competing phases and elements may have used any of our builds. Put on one zero, their energies agreed within 0.13 meV per atom in nine of ten, but about one magnetic run in fifty ended in another state."}, "notes": ["A learned potential took the relaxation's first steps, and DFT finished it. No distortion of lower symmetry was looked for, except any that an order of spins or orbitals brings, so the crystal may be unstable against one.", "The values with spin–orbit coupling rest on a further run, with no atom moved and the spins started along c. All the others leave it out.", "The hull is built from a list of measured and predicted phases of these elements, in the same method. Most of those were relaxed by a learned potential and then loosely by DFT, which in a few left the potential's cell as it was.", "In our tests the cohesive energies of 22 transition metals missed by 0.4 eV per atom on average, and a compound carries its elements' errors in proportion.", "The states at the Fermi level are averaged over about 0.1 eV.", "Our list of phases has no other structure of this formula, so none was compared."], "caution": "Some of these results are doubtful; see the notes after them.", "structure": {"cell": {"a": 3.745, "c": 7.573}, "sites": [["Ni", "2a", 0, 0, 0], ["Ru", "2b", 0, 0, 0.5], ["Rh", "2c", 0, 0.5, 0.25], ["Pt", "2d", 0, 0.5, 0.75]], "relaxed_in": "r²SCAN", "before_relaxation": {"source": "a calculated one from the Alexandria database", "space_group": "I-4m2", "cell": {"a": 3.789, "c": 7.644}, "sites": [["Ni", "2a", 0, 0, 0], ["Ru", "2b", 0, 0, 0.5], ["Rh", "2c", 0, 0.5, 0.25], ["Pt", "2d", 0, 0.5, 0.75]]}}, "values": {"formation_energy_eV_per_atom": 0.002, "energy_above_hull_meV_per_atom": 72, "cohesive_energy_eV_per_atom": 5.52, "band_gap_eV": 0.0, "states_at_fermi_level_per_eV_per_atom": 0.95, "unenhanced_sommerfeld_coefficient_mJ_per_K2_per_mol_of_atoms": 2.24, "density_g_per_cm3": 14.31, "volume_Å3_per_atom": 13.28, "magnetic_order": "antiferromagnetic", "kind_of_order_is_decided_in_this_method": true, "net_moment_μB_per_formula_unit": 0.0, "formation_energy_with_spin_orbit_eV_per_atom": 0.001, "band_gap_with_spin_orbit_eV": 0.0, "states_at_fermi_level_with_spin_orbit_per_eV_per_atom": 0.98, "dimensions_of_bonding": 3, "is_polar": false, "nearest_neighbours_Å": {"Ni–Ru": 2.65, "Rh–Pt": 2.65}, "neighbours": {"Ni": "4 Ru at 2.65 Å, 4 Rh at 2.66 Å and 4 Pt at 2.66 Å [cuboctahedron]", "Ru": "4 Ni at 2.65 Å, 4 Rh at 2.66 Å and 4 Pt at 2.66 Å [cuboctahedron]", "Rh": "4 Pt at 2.65 Å, 4 Ni at 2.66 Å and 4 Ru at 2.66 Å [cuboctahedron]", "Pt": "4 Rh at 2.65 Å, 4 Ni at 2.66 Å and 4 Ru at 2.66 Å [cuboctahedron]"}, "shortest_distances_of_other_pairs_Å": {"Ni–Ni": 3.74, "Ru–Ru": 3.74, "Rh–Rh": 3.74, "Pt–Pt": 3.74}, "lowest_mixture_of_other_formulas": [{"formula": "NiPt", "space_group": "P4/mmm", "share_of_atoms": 0.5, "formation_energy_eV_per_atom": -0.132, "structure_is_from": "the Materials Project"}, {"formula": "RuRh", "space_group": "P-3m1", "share_of_atoms": 0.5, "formation_energy_eV_per_atom": -0.008, "structure_is_from": "Alexandria"}], "energy_above_that_mixture_meV_per_atom": 72}, "notes_on_the_results": {"notes": ["The formation energy is relative to ferromagnetic fcc Ni, hcp Ru, fcc Rh and fcc Pt.", "Only some starts reach its moments, and DFT often gives such a metal moments that the real one lacks, so this one's may not be real."]}, "run_times": {"relaxation_and_ground_state": ["The learned potential PET-OMat, first guess at the structure, which DFT may not use (4 atoms): 9 s on 4 vCPUs (AMD EPYC).", "r²SCAN single point, 16 runs: from 6 s (4 atoms, 600 k-points, light settings) to 47 s (8 atoms, 300 k-points, spin-polarised, light settings) on 4 vCPUs, summing to 4.5 min.", "r²SCAN single point (8 atoms, 2,400 k-points, spin-polarised): 65 s on 16 vCPUs (Intel Xeon).", "r²SCAN relaxation, 2 runs (4 atoms, 800 k-points): 8 s (2 steps) and 9 s (5 steps) on 4 vCPUs (AMD EPYC).", "r²SCAN relaxation, 2 runs (4 atoms): 12 s (3,888 k-points, 5 steps) and 15 s (4,800 k-points, 4 steps) on 16 vCPUs.", "r²SCAN single point with band energies (8 atoms, 2,400 k-points, bands at 614 k-points, spin-polarised): 87 s on 16 vCPUs (AMD EPYC).", "r²SCAN single point with density of states (8 atoms, 192 k-points, 1,536-point k-mesh for the density of states, spin-polarised): 28 s on 16 vCPUs (AMD EPYC).", "r²SCAN+SOC single point with density of states (8 atoms, 192 k-points, 1,536-point k-mesh for the density of states): 51 s on 16 vCPUs (AMD EPYC).", "Together these used 89 vCPU-minutes."]}}